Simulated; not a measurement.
{"formula": "Ca5Zn4", "space_group": "C2/m", "property": "surface energy and work function", "of": {"face": "(0 0 1)", "termination": "half a plane of Ca, with CaZn at 1.72 Å beneath it as cut"}, "method": {"name": "r²SCAN on a slab", "program": "dft", "known_error": "In our r²SCAN tests, work functions were 0.2 eV too low on average and up to 0.7 (37 faces of 16 crystals), and five elements' mean surface energies within 21% of measurement; compounds' are untested."}, "notes": ["The surface stress is rough: in our test on one face of a metal, it went from 0.8 to 1.9 N/m with the mesh and the thickness.", "The cut leaves half of one plane on each side, and a face that ends in a whole plane can have very different values.", "The cut breaks 15.8 Ca–Ca (3.61 to 3.90 Å) and 15.8 Ca–Zn (3.09 to 3.56 Å) bonds per nm², for the two new faces together.", "The slab is bare and stoichiometric. A learned potential (PET-OMat) chose its cut and starting positions, from which r²SCAN relaxed it. A reconstruction may have been missed, and no other thickness was tried."], "values": {"surface_energy_J_per_m2": 0.65, "work_function_eV": 2.77, "tensile_surface_stress_averaged_over_directions_N_per_m": 0.7, "outer_atoms_move_out_from_slab_middle_A": {"Ca": 0.18}}, "structure": {"cell": {"a": 11.011, "b": 4.602, "c": 10.509, "beta": 110.42}, "sites": [["Ca", "2a", 0, 0, 0], ["Ca", "4i", 0.1086, 0, 0.3953], ["Ca", "4i", 0.2449, 0, 0.8222], ["Zn", "4i", 0.4019, 0, 0.39], ["Zn", "4i", 0.4488, 0, 0.1706]], "relaxed_in": "r²SCAN", "starting_structure": "a calculated one from the Alexandria database", "slab": {"atoms": 36, "thickness_A": 19.7, "surface_cell": {"a": 4.6, "b": 11.01, "gamma": 90.0}}}, "ground_state": {"method": "r²SCAN", "program": "dft", "energy_above_hull_meV_per_atom": 23, "magnetic_order": "none"}, "notes_on_the_results": {"notes": ["Another cut of this face gives 0.63 J/m², as the mean of its two sides."]}, "run_times": {"this_property": ["The learned potential PET-OMat, first guess at the structure, which DFT may not use (9 atoms): 11 s on 4 vCPUs (AMD EPYC).", "The learned potential PET-OMat, screening and relaxations of candidate slabs, 3 runs (at most 112 atoms): from 36 s (1 face) to 4.4 min (15 faces) on 16 vCPUs, summing to 5.6 min.", "r²SCAN relaxation in a fixed cell, 4 runs (cell with vacuum, 4 steps): from 30 s (18 atoms, 64 k-points) to 60 s (36 atoms, 32 k-points) on 16 vCPUs (AMD EPYC), summing to 2.9 min.", "r²SCAN single point, 8 runs: from 27 s (9 atoms, 1,008 k-points) to 2.3 min (36 atoms, 60 k-points, cell with vacuum) on 16 vCPUs, summing to 8.0 min.", "Together these used 4.4 vCPU-hours.", "These runs were for 4 cuts of its faces together."]}}